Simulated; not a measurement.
{"material": "amorphous SiO₂/largely crystalline HfO₂ with an oxide layer of 50% Nb and 50% P", "family": "dipole layers between amorphous silica and largely crystalline hafnia", "design": {"dopant": "P", "codopant": "Nb", "share": 50}, "added_cations_1e14_per_cm2": {"Nb": 3.63, "P": 3.63}, "method": "Learned potentials made this structure. NEP89 quenched the two films, and PET-MAD relaxed them, and then, with every mass set to 25 u, melted the middle of the stack at 5000 K, held it at 3200 K for 4.5 ps, cooled it to 1400 K in 9 ps and then to 100 K, and relaxed it. r²SCAN at 500 eV (PAW, Γ point, dipole correction) then relaxed it for up to 12 steps, towards 0.12 eV/Å. Atoms tagged 0 stayed where the potentials put them, and those tagged 2 moved as one body. The undoped stacks' and crystalline oxides' values were calculated beforehand in the DFT code, with the same PAW files. A threshold shift is the vacuum step of a blank, which is the same stack with a layer of HfO₂, less this stack's. In trials with P alone, no chain of bonds joined the silica to the hafnia in 3 of 16 cells. The shift of such a cell is that of two separate faces with the oxide between them, and not of a bonded gate stack.", "check_against_measurements": "This method missed its check: for six elements, differences between mean shifts were 0.32 V off, where 0.25 was allowed and predicting no change gives 0.44. That supports a large change's direction, and not its size. The other quantities are unchecked. No measured shift was compared for Nb. No measured shift was compared for P.", "limits": "There is no silicon channel, gate metal or fixed charge, and the layer was put at the interface by hand. The potentials have no explicit long-range electrostatics. PET-MAD's energies favour large dipoles more than r²SCAN's do, so it probably exaggerates differences between layers. The slab's free faces can set its gap. The melt's height is fixed by an assumed volume for each oxide, which the added thickness mostly repeats.", "note": "This is one small glass. Its step scatters from glass to glass by 0.6 to 1.2 V, depending on the layer, so only the mean of many is a prediction. A state's shares are as the DFT code divides it among the atoms, and another division would give other shares.", "zero_of_the_shifts": "The blank only adds HfO₂ to HfO₂, which should shift nothing, yet its vacuum step lies 0.26 ± 0.05 V from that of the stack with no layer, for an unknown cause. So the zero of these shifts is unsure by about that much, and those from the blank were mostly more negative than the measured ones.", "threshold_shift_of_all_cells_V": {"mean": -0.368, "standard_error": 0.099, "cells": 125, "mean_from_the_stack_with_no_layer": -0.098}, "r2SCAN": {"vacuum_step_hafnia_less_silica_eV": -1.736, "slab_gap_eV": 3.028, "highest_filled_state_shares": {"Si": 0.01, "O": 0.94, "Hf": 0.0, "P": 0.05, "Nb": 0.01}, "lowest_empty_state_shares": {"Si": 0.0, "O": 0.32, "Hf": 0.05, "P": 0.0, "Nb": 0.63}, "threshold_shift_V": 0.775, "largest_force_left_eV_per_angstrom": 0.091, "dopants": {"Nb": {"effective_coordination_number": 5.11, "oxygen_bond_angstrom": 1.95, "share_of_its_oxygens_on_Si": 0.0, "share_of_its_oxygens_on_Hf": 0.68}, "P": {"effective_coordination_number": 3.83, "oxygen_bond_angstrom": 1.536, "share_of_its_oxygens_on_Si": 0.14, "share_of_its_oxygens_on_Hf": 0.29}}, "Si_O_Si_bridges": 47, "oxygens_on_one_Si": 2, "O_O_bonds": 0}, "structure_from_the_learned_potentials": {"cell_angstrom": [10.5, 10.5, 30.0], "elements": "Si O Si O O Si Si O Si O O O O Si O Si O O O O Si O Si O O Si Si Si O O O O Si O O Si O O O Si O O O Si O Si O O O O O O O Si Si O O O O O O O Si Si Si O Si O O Si O O Hf Hf Hf Hf Hf O O O Hf Hf O Hf Hf O O O O O O Hf O O O O O O Hf Hf O Hf O O O O O O Hf O O O Hf O Hf O Hf Hf O O O O O Hf O Hf O O O O O Hf Hf O Hf Hf O O O O O O O O P O O P O O O O O O Nb O O O Nb O O P Nb O O O O Nb O P O O", "tags": "1111001010010000000001011110000101010010101000101011001100011111111100112221222221112211211212121111121211121212221211212212121212211221211121221111111111111111111111111111", "positions_angstrom": [[7.088, 4.78, 9.018], [5.491, 2.662, 11.898], [2.243, 0.346, 11.542], [0.939, 10.307, 12.365], [0.617, 8.298, 5.704], [5.634, 7.336, 8.384], [5.489, 4.181, 11.408], [6.863, 6.361, 8.834], [10.21, 9.329, 11.834], [8.092, 10.269, 7.78], [0.619, 5.64, 5.839], [4.934, 8.024, 9.679], [3.835, 1.949, 5.213], [0.667, 4.243, 6.669], [4.625, 6.351, 7.558], [8.202, 0.136, 6.185], [4.425, 3.103, 7.455], [7.179, 9.641, 5.373], [0.771, 4.534, 8.268], [8.822, 2.155, 8.414], [4.677, 1.736, 8.293], [5.756, 4.231, 9.79], [8.435, 2.931, 7.047], [2.347, 8.633, 9.455], [6.781, 4.882, 12.114], [2.864, 5.755, 11.408], [4.692, 1.348, 11.376], [1.352, 7.004, 6.299], [7.817, 1.752, 6.062], [5.42, 7.312, 5.212], [9.778, 3.491, 6.347], [10.331, 9.263, 10.207], [3.579, 0.453, 5.856], [5.909, 0.223, 11.606], [2.006, 3.444, 6.237], [3.584, 8.428, 10.481], [9.753, 10.49, 5.705], [1.272, 7.04, 7.933], [3.258, 7.299, 11.568], [5.799, 8.831, 5.778], [3.521, 9.815, 11.3], [2.869, 7.014, 5.751], [3.224, 1.47, 12.185], [7.788, 0.97, 8.828], [6.238, 1.427, 8.617], [0.658, 9.84, 6.201], [8.34, 4.572, 10.036], [2.009, 0.063, 5.646], [0.137, 6.366, 10.184], [0.725, 9.852, 7.81], [8.088, 0.73, 10.376], [3.912, 10.122, 15.167], [3.978, 0.544, 7.434], [3.627, 3.347, 6.059], [0.143, 6.386, 11.814], [1.642, 0.593, 10.033], [5.976, 8.555, 7.371], [4.214, 4.76, 5.46], [7.401, 4.099, 7.57], [1.482, 5.559, 12.256], [0.116, 7.876, 12.416], [4.175, 1.656, 9.839], [8.316, 4.61, 11.658], [1.186, 5.88, 9.06], [7.528, 0.305, 11.831], [4.097, 4.842, 11.862], [1.129, 9.708, 9.334], [9.267, 5.718, 12.309], [4.566, 9.791, 5.295], [4.319, 6.324, 5.955], [4.663, 7.743, 15.702], [2.57, 5.51, 9.822], [6.844, 4.422, 23.256], [9.431, 2.669, 24.355], [4.181, 9.671, 24.348], [5.452, 6.619, 17.2], [9.433, 9.668, 24.352], [8.284, 0.922, 24.78], [5.434, 6.17, 22.772], [2.713, 6.171, 22.967], [1.597, 4.422, 23.259], [5.069, 6.284, 20.638], [3.841, 4.673, 20.467], [10.199, 2.659, 20.704], [9.43, 6.167, 24.354], [5.475, 4.424, 24.731], [6.628, 1.108, 21.062], [9.285, 4.527, 20.894], [0.224, 7.924, 24.721], [6.47, 6.322, 19.054], [5.508, 2.642, 15.859], [1.597, 7.922, 23.251], [1.433, 5.971, 19.109], [8.283, 4.422, 24.783], [3.669, 2.574, 19.331], [0.224, 4.417, 24.729], [5.436, 4.563, 17.479], [1.256, 0.903, 21.184], [2.272, 8.036, 18.848], [2.525, 0.921, 19.646], [1.44, 10.499, 16.068], [6.846, 7.917, 23.253], [3.403, 1.015, 17.225], [2.71, 2.674, 22.971], [4.004, 7.837, 21.008], [4.915, 8.674, 13.321], [6.563, 7.79, 21.167], [0.186, 2.664, 22.773], [5.274, 2.541, 20.689], [7.965, 6.168, 22.961], [8.028, 4.222, 17.31], [5.431, 2.68, 22.772], [6.847, 0.922, 23.253], [2.71, 9.672, 22.96], [10.374, 9.651, 20.644], [5.473, 0.923, 24.72], [7.822, 0.826, 19.098], [5.012, 9.592, 20.749], [8.284, 7.914, 24.78], [8.56, 2.726, 19.424], [7.96, 2.673, 22.966], [3.034, 7.925, 24.778], [9.022, 6.274, 19.131], [4.181, 2.673, 24.357], [1.277, 7.992, 20.799], [1.595, 0.921, 23.253], [9.245, 0.806, 20.732], [3.034, 0.92, 24.779], [6.418, 5.727, 15.503], [0.183, 9.673, 22.767], [5.474, 7.922, 24.724], [7.789, 7.944, 19.542], [7.88, 4.6, 19.37], [3.033, 4.425, 24.788], [4.182, 6.172, 24.357], [10.46, 6.23, 20.632], [5.433, 9.667, 22.764], [0.588, 8.161, 17.667], [7.673, 1.335, 13.099], [6.469, 4.367, 20.934], [0.19, 6.167, 22.774], [1.144, 2.71, 19.246], [0.224, 0.917, 24.727], [7.957, 9.669, 22.971], [7.314, 9.436, 16.453], [8.8, 9.303, 16.067], [9.991, 1.826, 14.089], [2.932, 10.269, 16.414], [7.998, 3.373, 14.451], [6.954, 8.147, 17.267], [8.937, 3.186, 12.169], [9.519, 0.945, 17.696], [9.247, 7.948, 21.005], [3.459, 9.664, 19.446], [10.368, 9.898, 17.213], [1.268, 4.411, 21.118], [4.034, 0.919, 21.09], [6.012, 2.265, 18.725], [4.544, 2.876, 17.474], [6.522, 9.635, 19.457], [3.047, 8.974, 17.14], [4.938, 8.893, 14.747], [2.326, 4.297, 19.35], [6.417, 9.443, 15.157], [8.653, 9.66, 12.23], [2.952, 3.984, 17.503], [1.034, 10.156, 18.955], [6.92, 4.036, 15.891], [9.033, 9.438, 18.924], [8.774, 2.376, 13.513], [7.031, 0.219, 17.175], [3.951, 6.818, 18.507]]}, "structure_after_r2SCAN": {"cell_angstrom": [10.5, 10.5, 30.0], "elements": "Si O Si O O Si Si O Si O O O O Si O Si O O O O Si O Si O O Si Si Si O O O O Si O O Si O O O Si O O O Si O Si O O O O O O O Si Si O O O O O O O Si Si Si O Si O O Si O O Hf Hf Hf Hf Hf O O O Hf Hf O Hf Hf O O O O O O Hf O O O O O O Hf Hf O Hf O O O O O O Hf O O O Hf O Hf O Hf Hf O O O O O Hf O Hf O O O O O Hf Hf O Hf Hf O O O O O O O O P O O P O O O O O O Nb O O O Nb O O P Nb O O O O Nb O P O O", "tags": "1111001010010000000001011110000101010010101000101011001100011111111100112221222221112211211212121111121211121212221211212212121212211221211121221111111111111111111111111111", "positions_angstrom": [[7.082, 4.775, 9.021], [5.486, 2.608, 11.876], [2.23, 0.303, 11.558], [0.932, 10.236, 12.363], [0.617, 8.298, 5.704], [5.634, 7.336, 8.384], [5.487, 4.133, 11.409], [6.863, 6.361, 8.834], [10.189, 9.284, 11.822], [8.092, 10.269, 7.78], [0.619, 5.64, 5.839], [4.926, 8.021, 9.675], [3.835, 1.949, 5.213], [0.667, 4.243, 6.669], [4.625, 6.351, 7.558], [8.202, 0.136, 6.185], [4.425, 3.103, 7.455], [7.179, 9.641, 5.373], [0.771, 4.534, 8.268], [8.822, 2.155, 8.414], [4.677, 1.736, 8.293], [5.751, 4.225, 9.794], [8.435, 2.931, 7.047], [2.325, 8.597, 9.496], [6.779, 4.808, 12.145], [2.876, 5.73, 11.412], [4.674, 1.299, 11.366], [1.352, 7.004, 6.299], [7.817, 1.752, 6.062], [5.42, 7.312, 5.212], [9.778, 3.491, 6.347], [10.31, 9.235, 10.195], [3.579, 0.453, 5.856], [5.887, 0.164, 11.594], [2.006, 3.444, 6.237], [3.582, 8.395, 10.498], [9.753, 10.49, 5.705], [1.272, 7.04, 7.933], [3.312, 7.262, 11.598], [5.799, 8.831, 5.778], [3.518, 9.772, 11.336], [2.869, 7.014, 5.751], [3.212, 1.433, 12.186], [7.788, 0.97, 8.828], [6.238, 1.427, 8.617], [0.658, 9.84, 6.201], [8.321, 4.54, 10.05], [2.009, 0.063, 5.646], [0.125, 6.335, 10.182], [0.725, 9.852, 7.81], [8.074, 0.726, 10.379], [4.229, 9.924, 15.463], [3.978, 0.544, 7.434], [3.627, 3.347, 6.059], [0.134, 6.34, 11.81], [1.639, 0.556, 10.048], [5.976, 8.555, 7.371], [4.214, 4.76, 5.46], [7.401, 4.099, 7.57], [1.49, 5.539, 12.251], [0.08, 7.829, 12.407], [4.16, 1.63, 9.832], [8.309, 4.552, 11.671], [1.188, 5.878, 9.057], [7.504, 0.252, 11.814], [4.089, 4.787, 11.858], [1.116, 9.682, 9.338], [9.277, 5.647, 12.318], [4.566, 9.791, 5.295], [4.319, 6.324, 5.955], [4.959, 7.528, 15.874], [2.574, 5.526, 9.823], [7.056, 4.192, 23.478], [9.644, 2.439, 24.576], [4.393, 9.441, 24.569], [5.721, 6.387, 17.382], [9.646, 9.438, 24.574], [8.497, 0.692, 25.002], [5.647, 5.94, 22.993], [2.926, 5.941, 23.188], [1.81, 4.192, 23.48], [5.32, 6.055, 20.822], [4.069, 4.46, 20.743], [10.456, 2.422, 20.914], [9.643, 5.938, 24.575], [5.687, 4.195, 24.952], [6.856, 0.844, 21.306], [9.521, 4.289, 21.1], [0.437, 7.694, 24.942], [6.741, 6.094, 19.242], [5.759, 2.384, 16.089], [1.81, 7.692, 23.472], [1.713, 5.746, 19.373], [8.496, 4.192, 25.004], [3.943, 2.378, 19.576], [0.436, 4.187, 24.95], [5.691, 4.315, 17.723], [1.495, 0.679, 21.403], [2.61, 7.792, 19.145], [2.794, 0.712, 19.871], [1.743, 10.188, 16.307], [7.059, 7.687, 23.474], [3.642, 0.762, 17.517], [2.923, 2.444, 23.192], [4.231, 7.606, 21.147], [5.129, 8.57, 13.511], [6.788, 7.567, 21.375], [0.398, 2.434, 22.994], [5.545, 2.304, 20.915], [8.177, 5.938, 23.182], [8.274, 3.954, 17.491], [5.644, 2.45, 22.993], [7.06, 0.692, 23.474], [2.923, 9.442, 23.181], [10.634, 9.413, 20.86], [5.686, 0.693, 24.941], [8.121, 0.592, 19.265], [5.297, 9.386, 20.96], [8.497, 7.685, 25.002], [8.842, 2.49, 19.614], [8.172, 2.443, 23.187], [3.246, 7.695, 24.999], [9.288, 6.029, 19.338], [4.394, 2.443, 24.578], [1.526, 7.764, 21.066], [1.807, 0.691, 23.474], [9.487, 0.557, 20.925], [3.246, 0.69, 25.0], [6.631, 5.484, 15.715], [0.395, 9.443, 22.988], [5.687, 7.692, 24.945], [8.05, 7.704, 19.757], [8.138, 4.357, 19.559], [3.246, 4.195, 25.009], [4.395, 5.942, 24.578], [10.704, 5.99, 20.848], [5.646, 9.437, 22.986], [0.902, 7.907, 17.972], [7.652, 1.276, 13.09], [6.713, 4.133, 21.127], [0.402, 5.937, 22.995], [1.418, 2.488, 19.472], [0.437, 0.687, 24.948], [8.169, 9.439, 23.192], [7.604, 9.187, 16.641], [9.091, 9.032, 16.278], [10.042, 1.655, 13.952], [3.228, 10.005, 16.691], [8.124, 3.206, 14.544], [7.215, 7.913, 17.466], [8.922, 3.128, 12.185], [9.828, 0.67, 17.926], [9.487, 7.708, 21.224], [3.751, 9.466, 19.677], [10.659, 9.598, 17.462], [1.493, 4.158, 21.344], [4.283, 0.703, 21.317], [6.277, 1.999, 18.948], [4.804, 2.638, 17.703], [6.818, 9.415, 19.67], [3.374, 8.706, 17.413], [5.216, 8.704, 14.945], [2.6, 4.07, 19.581], [6.72, 9.203, 15.338], [8.626, 9.605, 12.202], [3.207, 3.735, 17.739], [1.315, 9.922, 19.199], [7.148, 3.789, 16.082], [9.321, 9.167, 19.127], [8.806, 2.259, 13.491], [7.326, -0.028, 17.365], [4.23, 6.528, 18.729]]}, "run_times": ["melt and quench of 2 cells with the learned potential PET-MAD, 64 runs (172 atoms): 2,159 to 6,848 s each on 4 vCPUs (AMD EPYC, Intel Xeon).", "r²SCAN relaxation, 127 runs (172 atoms): 137 to 785 s each on 16 vCPUs (AMD EPYC, Intel Xeon).", "HSE06 single point, 4 runs (172 atoms): 536 to 922 s each on 16 vCPUs (AMD EPYC, Intel Xeon)."]}